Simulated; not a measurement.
{"formula": "C28H30N4O2S2", "space_group": "P-1", "property": "electric field gradients and quadrupole couplings", "method": {"name": "r²SCAN+rVV10", "program": "dft", "known_error": "In our tests on 74 crystals, 83 quadrupole couplings of various elements lay typically 10% from the measured ones, and within 25% four times in five, though small ones can be far off."}, "notes": ["The gradients are for atoms at rest. Vzz is the tensor's principal value of largest size. A coupling is the size of eQVzz/h, for the isotope's tabulated quadrupole moment Q (Stone, IAEA, INDC(NDS)-0833, 2021). A site's number counts its element's sites in the structure's order.", "Our tests had no ²H, and no ¹⁴N in a molecule. Where water or a CH₃, NH₃ or NH₄ group turns, a measured coupling is an average, and can be far smaller."], "caution": "Some of these results are doubtful; see the notes after them.", "structure": {"cell": {"a": 7.235, "b": 9.109, "c": 9.824, "alpha": 96.84, "beta": 109.46, "gamma": 92.32}, "sites": [["C", "2i", 0.0117, 0.363, 0.1134], ["C", "2i", 0.0498, 0.502, 0.0768], ["C", "2i", 0.0636, 0.1503, 0.2539], ["C", "2i", 0.0699, 0.3042, 0.2508], ["C", "2i", 0.1184, 0.0954, 0.3861], ["C", "2i", 0.1314, 0.401, 0.3829], ["C", "2i", 0.1526, 0.6457, 0.1335], ["C", "2i", 0.1787, 0.1923, 0.5165], ["C", "2i", 0.1844, 0.3449, 0.5144], ["C", "2i", 0.3256, 0.2679, 0.9184], ["C", "2i", 0.398, 0.1, 0.1031], ["C", "2i", 0.409, 0.734, 0.6831], ["C", "2i", 0.4555, 0.6559, 0.8196], ["C", "2i", 0.4623, 0.8988, 0.7436], ["H", "2i", 0.0184, 0.0735, 0.1535], ["H", "2i", 0.1179, 0.9765, 0.3872], ["H", "2i", 0.1393, 0.5198, 0.3814], ["H", "2i", 0.1745, 0.8258, 0.0215], ["H", "2i", 0.2025, 0.1859, 0.859], ["H", "2i", 0.2239, 0.1487, 0.6194], ["H", "2i", 0.2317, 0.4204, 0.6158], ["H", "2i", 0.2557, 0.7104, 0.6129], ["H", "2i", 0.2727, 0.3783, 0.9183], ["H", "2i", 0.3242, 0.6308, 0.8478], ["H", "2i", 0.3351, 0.9535, 0.755], ["H", "2i", 0.4359, 0.2623, 0.8641], ["H", "2i", 0.4731, 0.0369, 0.3186], ["H", "2i", 0.4755, 0.4475, 0.1916], ["H", "2i", 0.4996, 0.3039, 0.3805], ["O", "2i", 0.2937, 0.993, 0.0195], ["N", "2i", 0.1065, 0.7216, 0.0134], ["N", "2i", 0.4081, 0.2368, 0.0661], ["S", "2i", 0.3022, 0.7232, 0.2975]], "relaxed_in": "r²SCAN+rVV10", "starting_structure": "a measured one from the Crystallography Open Database"}, "values": {"sites": {"C1": {"Vzz_1e21_V_per_m2": -2.73, "asymmetry": 0.76}, "C2": {"Vzz_1e21_V_per_m2": 0.6, "asymmetry": 0.71}, "C3": {"Vzz_1e21_V_per_m2": 3.19, "asymmetry": 0.2}, "C4": {"Vzz_1e21_V_per_m2": 2.14, "asymmetry": 0.77}, "C5": {"Vzz_1e21_V_per_m2": 3.13, "asymmetry": 0.03}, "C6": {"Vzz_1e21_V_per_m2": 3.39, "asymmetry": 0.23}, "C7": {"Vzz_1e21_V_per_m2": -2.45, "asymmetry": 0.83}, "C8": {"Vzz_1e21_V_per_m2": 3.42, "asymmetry": 0.1}, "C9": {"Vzz_1e21_V_per_m2": 2.98, "asymmetry": 0.14}, "C10": {"Vzz_1e21_V_per_m2": 3.01, "asymmetry": 0.07}, "C11": {"Vzz_1e21_V_per_m2": 3.64, "asymmetry": 0.52}, "C12": {"Vzz_1e21_V_per_m2": 1.13, "asymmetry": 0.83}, "C13": {"Vzz_1e21_V_per_m2": 2.88, "asymmetry": 0.16}, "C14": {"Vzz_1e21_V_per_m2": 0.81, "asymmetry": 0.91}, "H1": {"Vzz_1e21_V_per_m2": 2.82, "asymmetry": 0.09, "isotope": "2H", "quadrupole_coupling_size_MHz": 0.195, "highest_NQR_line_MHz": 0.15}, "H2": {"Vzz_1e21_V_per_m2": 2.82, "asymmetry": 0.06, "isotope": "2H", "quadrupole_coupling_size_MHz": 0.195, "highest_NQR_line_MHz": 0.149}, "H3": {"Vzz_1e21_V_per_m2": 2.75, "asymmetry": 0.08, "isotope": "2H", "quadrupole_coupling_size_MHz": 0.19, "highest_NQR_line_MHz": 0.146}, "H4": {"Vzz_1e21_V_per_m2": 2.57, "asymmetry": 0.18, "isotope": "2H", "quadrupole_coupling_size_MHz": 0.178, "highest_NQR_line_MHz": 0.141}, "H5": {"Vzz_1e21_V_per_m2": 2.77, "asymmetry": 0.06, "isotope": "2H", "quadrupole_coupling_size_MHz": 0.191, "highest_NQR_line_MHz": 0.146}, "H6": {"Vzz_1e21_V_per_m2": 2.91, "asymmetry": 0.06, "isotope": "2H", "quadrupole_coupling_size_MHz": 0.201, "highest_NQR_line_MHz": 0.154}, "H7": {"Vzz_1e21_V_per_m2": 2.92, "asymmetry": 0.06, "isotope": "2H", "quadrupole_coupling_size_MHz": 0.202, "highest_NQR_line_MHz": 0.155}, "H8": {"Vzz_1e21_V_per_m2": 2.79, "asymmetry": 0.02, "isotope": "2H", "quadrupole_coupling_size_MHz": 0.193, "highest_NQR_line_MHz": 0.146}, "H9": {"Vzz_1e21_V_per_m2": 2.76, "asymmetry": 0.07, "isotope": "2H", "quadrupole_coupling_size_MHz": 0.191, "highest_NQR_line_MHz": 0.146}, "H10": {"Vzz_1e21_V_per_m2": 2.68, "asymmetry": 0.05, "isotope": "2H", "quadrupole_coupling_size_MHz": 0.185, "highest_NQR_line_MHz": 0.141}, "H11": {"Vzz_1e21_V_per_m2": 2.72, "asymmetry": 0.02, "isotope": "2H", "quadrupole_coupling_size_MHz": 0.188, "highest_NQR_line_MHz": 0.142}, "H12": {"Vzz_1e21_V_per_m2": 2.6, "asymmetry": 0.07, "isotope": "2H", "quadrupole_coupling_size_MHz": 0.179, "highest_NQR_line_MHz": 0.138}, "H13": {"Vzz_1e21_V_per_m2": 2.76, "asymmetry": 0.01, "isotope": "2H", "quadrupole_coupling_size_MHz": 0.191, "highest_NQR_line_MHz": 0.144}, "H14": {"Vzz_1e21_V_per_m2": 2.64, "asymmetry": 0.05, "isotope": "2H", "quadrupole_coupling_size_MHz": 0.182, "highest_NQR_line_MHz": 0.139}, "H15": {"Vzz_1e21_V_per_m2": 2.75, "asymmetry": 0.03, "isotope": "2H", "quadrupole_coupling_size_MHz": 0.19, "highest_NQR_line_MHz": 0.144}, "O": {"Vzz_1e21_V_per_m2": -13.3, "asymmetry": 0.56, "isotope": "17O", "quadrupole_coupling_size_MHz": 8.24, "highest_NQR_line_MHz": 2.35}, "N1": {"Vzz_1e21_V_per_m2": -4.84, "asymmetry": 0.74, "Vzz_axis": "at 88° to the line to its nearest atom, an H", "isotope": "14N", "quadrupole_coupling_size_MHz": 2.39, "highest_NQR_line_MHz": 2.24}, "N2": {"Vzz_1e21_V_per_m2": -8.1, "asymmetry": 0.13, "Vzz_axis": "at 84° to its shortest bond (to C)", "isotope": "14N", "quadrupole_coupling_size_MHz": 4.0, "highest_NQR_line_MHz": 3.14}, "S": {"Vzz_1e21_V_per_m2": -21.4, "asymmetry": 0.63, "isotope": "33S", "quadrupole_coupling_size_MHz": 35.9, "highest_NQR_line_MHz": 19.1}}}, "ground_state": {"method": "r²SCAN+rVV10", "program": "dft", "energy_above_hull_meV_per_atom": 159, "magnetic_order": "none"}, "notes_on_the_results": {"notes": ["By Löwdin's projections, N1's p orbital along the axis of Vzz holds 1.51 electrons, and the two across it 1.24 each on average; N2's p orbital along the axis of Vzz holds 1.56 electrons, and the two across it 1.18 each on average. These counts move charge from anions to cations, so they compare only between sites with like neighbours, and to about 0.03 electron. In our tests such counts followed large changes of a gradient, but not always those of about 10%.", "Where the asymmetry is near 1, Vzz's sign and axis say little.", "The remaining notes are on the crystal's structure and ground state.", "Its volume ends 5% smaller than in the measured structure from which it began. The calculation leaves out thermal and zero-point expansion.", "In our tests on crystals of molecules, so narrow a gap in r²SCAN+rVV10 was typically 25 to 40% narrower than HSE06's, which may itself be too narrow."]}, "run_times": {"this_property": ["r²SCAN+rVV10 single point with electric field gradients (66 atoms, 75 k-points): 27 s on 16 vCPUs (AMD EPYC).", "r²SCAN+rVV10 single point (66 atoms, 75 k-points): 48 s on 16 vCPUs (AMD EPYC).", "Together these used 20 vCPU-minutes."]}}